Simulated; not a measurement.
{"formula": "Ce2ThO6", "space_group": "Immm", "property": "refractive index and optical absorption", "method": {"name": "r²SCAN by independent particles, moved to HSE06's gap, without excitons, local fields, phonons or spin–orbit coupling", "program": "dft", "known_error": "In our tests on 54 crystals with direct gaps over 1.2 eV, it missed the refractive index measured below the gap by 3% on average, while Abbe numbers were about a quarter too high, and absorption near the edge was often only half the measured."}, "notes": ["r²SCAN misplaces the f levels of Ce, so the transitions from or to them are unreliable.", "The onsets share the error of HSE06's gap. In our three tests on gaps that end in an empty f level, HSE06 without spin–orbit coupling lay 0 to 1.1 eV above the measured optical gap.", "Coordinates of k are in the reciprocal axes of the conventional cell.", "The remaining notes are on the crystal's structure and ground state.", "The gap in r²SCAN is typically 20 to 30% too narrow, by our tests.", "With spin–orbit coupling a gap in r²SCAN is usually too narrow, so it needn't be nearer the real one than the gap without."], "caution": "Some of these results are doubtful; see the notes after them.", "structure": {"cell": {"a": 3.89, "b": 5.494, "c": 11.644}, "sites": [["Ce", "4i", 0, 0, 0.3322], ["Th", "2a", 0, 0, 0], ["O", "4h", 0, 0.2453, 0.5], ["O", "8l", 0, 0.2524, 0.169]], "relaxed_in": "r²SCAN", "starting_structure": "a calculated one from the Materials Project"}, "values": {"refractive_index_at_long_wavelengths": 2.29, "electronic_permittivity": 5.24, "refractive_index_at_589_nm": 2.4, "birefringence_at_long_wavelengths": 0.005, "birefringence_at_589_nm": 0.004, "abbe_number": 14, "onset_of_direct_absorption_at_1_per_μm_eV": 3.61, "onset_above_band_gap_eV": 0.15, "onset_of_direct_absorption_at_10_per_μm_eV": 3.75, "direct_absorption_at_589_nm_per_μm": 0, "efficiency_of_an_ideal_solar_cell_0.5_μm_thick_by_direct_absorption_percent": 0.8}, "ground_state": {"method": "r²SCAN", "program": "dft", "energy_above_hull_meV_per_atom": 7, "magnetic_order": "none"}, "notes_on_the_results": {"notes": ["Every transition is moved up by 1.35 eV, which makes the least direct gap 3.56 eV, as in HSE06. The band gap in HSE06 is 3.46 eV, and without phonons nothing is absorbed between the two.", "The transition across r²SCAN's least direct gap, at a point near k = (0, 0, 0.33), is weak: its Kane energy 2|p|²/m is 0.02 eV, as a mean over polarisations (0.00 along a, 0.06 along b and 0.00 along c). No transition at that point up to 3.0 eV higher has a mean Kane energy of 1 eV.", "The polarisations' onsets lie close together: their spread, from where one reaches 1 per μm to where all do, is 0.07 eV.", "Up to 11 eV, the mean ε₂, smoothed by 0.1 eV, has peaks of 7.7 at 4.1 eV and 4.7 at 10.1 eV.", "Spin–orbit coupling, which is left out, narrows the least direct gap by 0.15 eV, and may move the onsets by as much."]}, "run_times": {"this_property": ["HSE06 single point with band energies (9 atoms, 72 k-points, bands at 5 k-points): 35 s on 16 vCPUs (AMD EPYC).", "r²SCAN single point with independent-particle optics (9 atoms, 135 k-points, 100 bands, k·p interpolation between the k-points): 61 s on 4 vCPUs (Intel Xeon).", "r²SCAN single point with independent-particle optics (9 atoms, 135 k-points, 1 k-point for the optics, 50 empty bands): 16 s on 4 vCPUs (Intel Xeon).", "Together these used 14 vCPU-minutes."]}}